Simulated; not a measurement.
{"formula": "CrW2Te2Se4", "space_group": "Pc", "property": "magnetic ground state among collinear orders", "method": {"name": "r²SCAN+rVV10", "program": "dft", "known_error": "On metals of V to Ni other than oxides and halides in our tests, it told rightly whether a magnet has a net moment or is an antiferromagnet in 82 of 96, made strong magnets' net moments 14% too large on average, and gave moments to 13 of 22 that have no magnetic order. Its competing phases and elements may have used one too. Put on one zero, their energies agreed within 0.13 meV per atom in nine of ten, but about one magnetic run in fifty ended in another state."}, "notes": ["The moments are spins alone, and a site's is that within a sphere whose radius is about 0.4 of its atom's shortest bond.", "A label such as Te2 counts that element's sites, in the structure's order.", "The values with spin–orbit coupling rest on a further run, with no atom moved and the spins started along c. All the others leave it out.", "Plain r²SCAN's moments in the antiferromagnetic metals that we tested were about right where the measured ones are large, but 1 to 2 μB too high where those are about 2 μB or less. Plain r²SCAN also gives moments, small or large, to many metals that have no magnetic order."], "caution": "Some of these results are doubtful; see the notes after them.", "values": {"magnetic_order": "antiferromagnetic", "kind_of_order_is_decided_in_this_method": true, "net_moment_μB_per_formula_unit": 0.0, "site_moments_μB": {"Cr": [2.83, -2.83], "Te2": [0.07, -0.07], "Te1": [0.07, -0.07]}, "with_spin_orbit": {"sizes_of_spin_moments_μB": {"Cr": 2.84}}, "without_it_on_the_same_k_points": {"sizes_of_spin_moments_μB": {"Cr": 2.83}}, "list_of_orders_from_another_structure_or_filling": [{"order": "the ground state's order (spins opposed in 2/3 of the Cr–Cr pairs at 3.36 Å, 1/3 at 5.82 Å and none at 20.54 Å)", "energy_meV_per_magnetic_atom": -313}, {"order": "spins opposed in 2/3 of the Cr–Cr pairs at 3.36 Å, 2/3 at 5.82 Å and none at 20.54 Å", "energy_meV_per_magnetic_atom": -220}, {"order": "spins opposed in none of the Cr–Cr pairs at 3.36 Å, none at 5.82 Å and all at 20.54 Å", "energy_meV_per_magnetic_atom": 0.0}, {"order": "parallel spins", "energy_meV_per_magnetic_atom": 0}]}, "structure": {"cell": {"a": 20.538, "b": 3.372, "c": 5.809, "beta": 95.51}, "sites": [["Cr", "2a", 0, 0.2426, 0], ["W", "2a", 0.3397, 0.25, 0.4461], ["W", "2a", 0.6586, 0.25, 0.2216], ["Te", "2a", 0.0905, 0.2504, 0.3654], ["Te", "2a", 0.9096, 0.2502, 0.3039], ["Se", "2a", 0.2593, 0.25, 0.0852], ["Se", "2a", 0.4201, 0.25, 0.1397], ["Se", "2a", 0.5782, 0.25, 0.528], ["Se", "2a", 0.739, 0.2499, 0.5825]], "relaxed_in": "r²SCAN+rVV10", "starting_structure": "a calculated one from the Alexandria database"}, "ground_state": {"method": "r²SCAN+rVV10", "program": "dft", "energy_above_hull_meV_per_atom": 82}, "notes_on_the_results": {"notes": ["By their coarse meshes of k-points, the list's energies can be several meV off.", "The runs in the list of orders had another structure, spin state or filling of the orbitals than the ground state, so their energies don't measure the coupling of its spins.", "The crystal's structure is within 0.1 Å of space group R3m.", "The crystal's relaxation began in space group P3m1 with 9 atoms in the primitive cell, and didn't keep that symmetry.", "Spins are opposed in all of the Cr–Cr pairs at 3.33 Å and in half at 3.38 Å. The spins form (010) layers 1.7 Å apart, two up and two down.", "This is the lowest state found from 14 collinear starts. The list's distances and energies, per Cr, are from rougher runs with fewer k-points, on one structure from earlier in the search, far from the final one. With the two compared states relaxed and with the full k-points, this state lies 315 meV per Cr below parallel spins.", "Parallel spins gain 65 meV per Cr by a distortion that changes the crystal's symmetry, to which an opposed order led, and the comparison allows for that.", "The ground state's bands, in r²SCAN+rVV10, touch or overlap only slightly, and that functional can close a real gap."]}}